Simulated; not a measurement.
{"formula": "C24H44Cu2O10", "space_group": "P-1", "property": "magnetic ground state among collinear orders", "method": {"name": "r²SCAN+rVV10", "program": "dft", "known_error": "On insulators without a U in our tests, it told rightly whether a magnet has a net moment or is an antiferromagnet in 124 of 135, missed measured ordered moments by 0.4 μB on average, and gave an order to 9 of 22 that really have none. Its competing phases and elements may have used any of our builds. Put on one zero, their energies agreed within 0.13 meV per atom in nine of ten, but about one magnetic run in fifty ended in another state."}, "notes": ["The moments are spins alone, and a site's is that within a sphere whose radius is about 0.4 of its atom's shortest bond.", "A label such as O1 counts that element's sites, in the structure's order.", "r²SCAN binds monovalent Cu in oxides too weakly against divalent Cu and the metal, by about 0.1 eV for each Cu atom in our test against measurement. So it makes Cu₂O unstable against CuO and Cu, though the real one is stable.", "Without a U, the gap in r²SCAN+rVV10 of a compound with moments on an open d shell can be several times too narrow."], "caution": "Some of these results are doubtful; see the notes after them.", "values": {"magnetic_order": "antiferromagnetic", "kind_of_order_is_decided_in_this_method": true, "net_moment_μB_per_formula_unit": 0.0, "site_moments_μB": {"Cu": [0.65, -0.65], "O1": [0.05, -0.05], "O2": [0.05, -0.05], "O3": [0.06, -0.06], "O4": [0.05, -0.05]}, "list_of_orders": [{"order": "spins opposed in all of the Cu–Cu pairs at 2.47 Å, all at 6.48 Å, none at 8.05 Å and all at 9.52 Å", "energy_meV_per_magnetic_atom": -27}, {"order": "spins opposed in all of the Cu–Cu pairs at 2.47 Å, none at 6.48 Å, all at 8.05 Å and none at 9.52 Å", "energy_meV_per_magnetic_atom": -27}, {"order": "spins opposed in all of the Cu–Cu pairs at 2.47 Å, none at 6.48 Å, none at 8.05 Å and all at 9.52 Å", "energy_meV_per_magnetic_atom": -27}, {"order": "spins opposed in all of the Cu–Cu pairs at 2.47 Å, all at 6.48 Å, none at 8.05 Å and none at 9.52 Å", "energy_meV_per_magnetic_atom": -27}, {"order": "the ground state's order (spins opposed in all of the Cu–Cu pairs at 2.47 Å, all at 6.48 Å, all at 8.05 Å and all at 9.52 Å)", "energy_meV_per_magnetic_atom": -27}, {"order": "parallel spins", "energy_meV_per_magnetic_atom": 0}]}, "structure": {"cell": {"a": 8.854, "b": 9.036, "c": 10.226, "alpha": 87.71, "beta": 68.45, "gamma": 72.55}, "sites": [["Cu", "2i", 0.1215, 0.034, 0.0086], ["H", "2i", 0.0036, 0.4467, 0.5888], ["H", "2i", -0.0293, 0.4938, 0.1299], ["H", "2i", 0.0021, 0.2512, 0.6017], ["H", "2i", 0.0898, 0.9085, 0.5345], ["H", "2i", 0.146, 0.3127, 0.6536], ["H", "2i", 0.1195, 0.3678, 0.1932], ["H", "2i", 0.146, 0.6397, 0.6183], ["H", "2i", 0.1901, 0.4356, 0.0244], ["H", "2i", 0.3119, 0.6608, 0.2525], ["H", "2i", 0.235, 1.0153, 0.5124], ["H", "2i", 0.3139, 0.4642, 0.2643], ["H", "2i", 0.2943, 0.8486, 0.3976], ["H", "2i", 0.2752, 0.0607, 0.2283], ["H", "2i", 0.3237, 0.5571, 0.6669], ["H", "2i", 0.3546, 0.578, 0.4869], ["H", "2i", 0.3939, 0.5357, 0.0975], ["H", "2i", 0.4264, 0.126, 0.8113], ["H", "2i", 0.4427, 0.1481, 0.1572], ["H", "2i", 0.4444, 0.2638, 0.5436], ["H", "2i", 0.4609, 0.2915, 0.3672], ["H", "2i", 0.4968, 0.8985, 0.5766], ["H", "2i", 0.4674, 0.8124, 0.0913], ["C", "2i", 0.0176, 0.3471, 0.6521], ["C", "2i", 0.0821, 0.7505, 0.1156], ["C", "2i", 0.1174, 0.6072, 0.1979], ["C", "2i", 0.0977, 0.4687, 0.1324], ["C", "2i", 0.1878, 0.8681, 0.7555], ["C", "2i", 0.2239, 0.8987, 0.5065], ["C", "2i", 0.2952, 0.5653, 0.2031], ["C", "2i", 0.2787, 0.6323, 0.5938], ["C", "2i", 0.2965, 0.7943, 0.6049], ["C", "2i", 0.3895, 0.0599, 0.1377], ["C", "2i", 0.4776, 0.0985, 0.8946], ["C", "2i", 0.4831, 0.7841, 0.5657], ["O", "2i", 0.0345, 0.8679, 0.8034], ["O", "2i", 0.0452, 0.2235, 0.92], ["O", "2i", 0.1774, 0.8361, 0.094], ["O", "2i", 0.2568, 0.926, 0.8198], ["O", "2i", 0.3359, 0.0997, 0.0213]], "relaxed_in": "r²SCAN+rVV10", "starting_structure": "a measured one from the Crystallography Open Database"}, "ground_state": {"method": "r²SCAN+rVV10", "program": "dft", "energy_above_hull_meV_per_atom": 121}, "notes_on_the_results": {"notes": ["By their coarse meshes of k-points, the list's energies can be several meV off.", "The crystal's relaxation moved far from the starting structure.", "Its volume ends 10% smaller and its cell's b ends 6% shorter than in the measured structure from which it began. The calculation leaves out thermal and zero-point expansion.", "Spins are opposed in all of the Cu–Cu pairs at 2.47 Å. The spins form alternating (110) layers, 2.2 to 4.8 Å apart.", "This is the lowest state found from 22 collinear starts. The list's distances and energies, per Cu, are from rougher runs with fewer k-points, on the structure relaxed from parallel spins. With the two compared states relaxed and with the full k-points, this state lies 27 meV per Cu below parallel spins. The list leaves out further states, from −27 up."]}}